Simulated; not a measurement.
{"formula": "BaHgSn", "space_group": "P6_3/mmc", "property": "Seebeck coefficient against doping and temperature", "of": {"carriers": "electrons"}, "method": {"name": "Boltzmann equation at a constant relaxation time, on r²SCAN's bands with spin–orbit coupling", "program": "The DFT code and BoltzTraP2 26.3.1", "known_error": "In our tests on six undoped semimetals at 300 K, it had the wrong sign in four, and missed the measured coefficients by 9 to 177 μV/K. In later tests with the DFT code on ScAs and WSi₂, whose bands overlap by over 1 eV, it had the right signs, and missed their small coefficients by up to 7 μV/K. Our only test on a doped crystal whose bands overlap by over 0.1 eV in r²SCAN was Cu₃SbSe₄, which is really a semiconductor, and there it missed measured coefficients by up to 340 μV/K. Our checks add no k-points between the lines that a note describes, so a value can occasionally be off by several times what they show, above all where many bands cross near an edge, as in a supercell."}, "notes": ["Each mass is that of one parabolic band with as many electrons and the same conductivity or Seebeck coefficient. Those are of the electrons alone, and count the undoped crystal's own among them.", "The values without an axis are for grains of all orientations side by side.", "While one sign of carrier conducts, the coefficient depends on how the relaxation time changes with energy, and not on its length. The second set of values has scattering in proportion to the density of states, which in doped crystals missed measurements by more, nearly always falling short, and sometimes had the wrong sign. Among undoped semimetals it had the measured sign in CoSi, NbP, NbAs, TaAs and ScAs, but on r²SCAN's bands not in Fe₂VAl.", "Doping only moves the Fermi level in the static crystal's bands, which is crude at 10²¹ per cm³. Phonon drag and polarons are left out, and whether the crystal can be so doped or so heated isn't calculated."], "caution": "Some of these results are doubtful; see the notes after them.", "values": {"net_doping_per_cm3": [1e+18, 1e+19, 1e+20, 1e+21], "seebeck_coefficient_microvolt_per_K": {"300 K": [0, -1, -17, -51], "600 K": [-19, -22, -42, -90], "900 K": [-36, -38, -57, -111]}, "seebeck_coefficient_with_scattering_by_density_of_states_microvolt_per_K": {"300 K": [58, 59, 55, -6], "600 K": [50, 51, 59, 8], "900 K": [38, 39, 46, 32]}, "seebeck_coefficient_by_axis_microvolt_per_K": {"a": {"300 K": [2, 1, -14, -50], "600 K": [-17, -19, -38, -87], "900 K": [-32, -34, -51, -106]}, "c": {"300 K": [-20, -24, -55, -62], "600 K": [-53, -56, -87, -111], "900 K": [-83, -86, -110, -145]}}, "conductivity_over_relaxation_time_1e18_per_ohm_m_s": {"300 K": [19, 19, 19, 56], "600 K": [21, 21, 22, 53], "900 K": [25, 25, 26, 52]}, "conductivity_over_relaxation_time_by_axis_1e18_per_ohm_m_s": {"a": {"300 K": [26, 26, 26, 74], "600 K": [30, 30, 31, 70], "900 K": [34, 35, 36, 68]}, "c": {"300 K": [3.6, 3.6, 4.3, 19], "600 K": [4.8, 4.8, 5.5, 19], "900 K": [6.2, 6.3, 6.9, 19]}}, "undoped_seebeck_coefficient_microvolt_per_K": {"300 K": 0, "600 K": -19, "900 K": -36}, "undoped_seebeck_coefficient_with_scattering_by_density_of_states_microvolt_per_K": {"300 K": 58, "600 K": 50, "900 K": 38}, "undoped_seebeck_coefficient_by_axis_microvolt_per_K": {"a": {"300 K": 2, "600 K": -17, "900 K": -32}, "c": {"300 K": -20, "600 K": -52, "900 K": -83}}, "undoped_conductivity_over_relaxation_time_1e18_per_ohm_m_s": {"300 K": 19, "600 K": 21, "900 K": 25}, "undoped_conductivity_over_relaxation_time_by_axis_1e18_per_ohm_m_s": {"a": {"300 K": 26, "600 K": 30, "900 K": 34}, "c": {"300 K": 3.6, "600 K": 4.8, "900 K": 6.2}}, "undoped_carriers_of_each_sign_per_cm3": {"300 K": 5.8e+19, "600 K": 9.6e+19, "900 K": 1.5e+20}, "fermi_level_above_the_conduction_band_bottom_eV": {"300 K": [0.15, 0.15, 0.19, 0.35], "600 K": [0.13, 0.13, 0.16, 0.33], "900 K": [0.1, 0.1, 0.13, 0.3]}, "conductivity_mass_in_electron_masses": {"300 K": [0.25, 0.26, 0.31, 0.51], "600 K": [0.35, 0.35, 0.38, 0.54], "900 K": [0.45, 0.45, 0.47, 0.6]}, "seebeck_mass_in_electron_masses": {"300 K": [0.72, 0.74, 0.93, 1.7], "600 K": [1.0, 1.0, 1.2, 1.8], "900 K": [1.4, 1.4, 1.4, 1.8]}, "highest_power_factor_over_relaxation_time_1e10_W_per_m_K2_s": {"300 K": 15, "600 K": 43, "900 K": 64}, "doping_at_that_power_factor_per_cm3": {"300 K": 1e+21, "600 K": 1e+21, "900 K": 1e+21}, "seebeck_coefficient_at_that_power_factor_microvolt_per_K": {"300 K": -51, "600 K": -90, "900 K": -111}, "overlap_of_these_bands_eV": 0.22}, "structure": {"cell": {"a": 4.944, "c": 9.69}, "sites": [["Ba", "2a", 0, 0, 0], ["Hg", "2c", "1/3", "2/3", 0.25], ["Sn", "2d", "1/3", "2/3", 0.75]], "relaxed_in": "r²SCAN", "starting_structure": "a measured one from the Crystallography Open Database"}, "ground_state": {"method": "r²SCAN", "program": "dft", "energy_above_hull_meV_per_atom": 0, "magnetic_order": "none"}, "notes_on_the_results": {"notes": ["The undoped crystal's own electrons and holes change the coefficient by 10 μV/K or more up to 10²⁰ per cm³ at 300 K, up to 10²⁰ at 600 K and up to 10²¹ at 900 K, and the second set's often at heavier doping and lower temperature too. Those values hang on the overlap, and on giving electrons and holes the same relaxation time. r²SCAN can close a real gap.", "The bands have an overlap of 0.22 eV, against an overlap of 0.28 eV without spin–orbit coupling. A narrow gap or an overlap can change much with the method, and these results with it.", "Within 0.3 eV of their bottom, the conduction bands have minima at a point near k = (0, 0, 0.31) (2 valleys) and at M (3 valleys, 0.12 eV higher). Here k is in the reciprocal axes of the conventional cell. Valleys with a barrier of under 15 meV between them count as one. Where two bands cross, the interpolation can make the crossing look like a valley.", "The sums count the calculated bands' states within 1.2 eV of the band edges, with BoltzTraP2's limit on the Fermi function's argument (fd._FD_XMAX) set to 60. For the second set, our script finds the mean squared velocity at each energy in bins of 0.005 meV, on up to eight randomly shifted k-meshes.", "BoltzTraP2 interpolated the bands from 627 k-points that symmetry leaves distinct, and misses further points near the edges by about 3 meV. The crystal's lattice planes lie up to 9.7 Å apart, so each k-point near a band edge was put on a line of 16 across the zone, at right angles to those planes. As a check, the sums were repeated with lines of half as many, and with a Fourier series that is smoother from one line to the next, and on a coarser mesh of the interpolated bands, each time with other random shifts. That changes the given tables of Seebeck coefficients and conductivities by 3% or less, with a coefficient's size taken as at least 86 μV/K and at most 500.", "If the real crystal has a gap, even HSE06 may leave it too narrow or closed, since the structure was relaxed without one, which can move the bonds that set it.", "The undoped values hang on the overlap, and the coefficient above all on the assumption that electrons and holes have the same relaxation time. At 600 and 900 K the two sets disagree even in its sign, so the bands alone don't settle it.", "The highest power factor is sought among the dopings of 10¹⁷ to 10²¹ per cm³ that give the coefficient the carriers' own sign, and leave the Fermi level within 0.5 eV of the overlap. At 300, 600 and 900 K it is still rising at one of those limits. At 300 and 600 K its coefficient is under 100 μV/K in size, so the carriers' own conduction of heat would leave a poor thermoelectric."]}, "run_times": {"this_property": ["r²SCAN+SOC single point with band energies, 4 runs (6 atoms, 405 k-points): from 13 s (bands at 30 k-points) to 28 s (bands at 136 k-points) on 16 vCPUs (AMD EPYC), summing to 88 s.", "r²SCAN+SOC single point with band energies, 2 runs (6 atoms, 405 k-points): 2.9 min (bands at 133 k-points) and 4.8 min (bands at 132 k-points) on 4 vCPUs (Intel Xeon).", "BoltzTraP2, band interpolation and Boltzmann transport, 4 runs (6 atoms, 9 bands): from 21 s to 40 s (both of those: 627 irreducible k-points) on 4 vCPUs (AMD EPYC), summing to 2.2 min.", "BoltzTraP2, band interpolation and search for valleys (6 atoms, 9 bands, 368 irreducible k-points): 13 s on 4 vCPUs (AMD EPYC).", "Together these used 64 vCPU-minutes."]}}